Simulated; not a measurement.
{"formula": "BaTe3O7", "space_group": "P2_1/c", "property": "point defect", "of": {"defect": "Te vacancy", "site": ["Te", "4e", 0.3129, 0.7399, 0.1066]}, "method": {"name": "r²SCAN supercell at one k-point, searched from several starting structures in PBEsol, corrected for its size, and set against HSE06's band edges", "program": "VASP 6.6.1, with our DFT code for the band edges and the permittivity, and pydefect 0.10.1 for the correction"}, "notes": ["The band edges are HSE06's, by our DFT code, 4.4 eV apart. Aligned by the mean electrostatic potential, HSE06's valence-band top lies 0.55 eV below r²SCAN's, and its conduction-band bottom 0.24 eV above r²SCAN's, whose gap is 3.63 eV with the supercell's settings. These values leave out spin–orbit coupling, which narrows the ground state's gap by 0.02 eV. Unless it is said below, a deep level stays put while those edges move, so its depth changes by that edge's shift.", "Only the nearest neighbours are listed, so longer bonds may be left out.", "The remaining notes are on the crystal's structure and ground state.", "The gap in r²SCAN is typically 20 to 30% too narrow, by our tests."], "caution": "Some of these results are doubtful; see the notes after them.", "structure": {"cell": {"a": 10.303, "b": 5.29, "c": 15.704, "beta": 121.15}, "sites": [["Ba", "4e", 0.0803, 0.2404, 0.3949], ["Te", "4e", 0.2356, 0.2281, 0.2079], ["Te", "4e", 0.3129, 0.7399, 0.1066], ["Te", "4e", 0.4235, 0.6952, 0.9074], ["O", "4e", 0.063, 0.2145, 0.7118], ["O", "4e", 0.1585, 0.5236, 0.0961], ["O", "4e", 0.1585, 0.0285, 0.0886], ["O", "4e", 0.2441, 0.7293, 0.4725], ["O", "4e", 0.2569, 0.6279, 0.7692], ["O", "4e", 0.3959, 0.1456, 0.4343], ["O", "4e", 0.4198, 0.1156, 0.6202]], "relaxed_in": "r²SCAN", "starting_structure": "a measured one from the Crystallography Open Database"}, "values": {"stable_charges": null, "transition_levels": null, "formation_energy_with_fermi_level_at_valence_band_top_eV": null, "formation_energy_with_fermi_level_in_mid_gap_eV": null}, "ground_state": {"method": "r²SCAN", "program": "our DFT code", "energy_above_hull_meV_per_atom": 0, "magnetic_order": "none"}, "notes_on_the_results": {"notes": ["Charges from +2 to −4 were calculated, in a supercell of 88 atoms whose images lie 10.6 Å apart. There, at one mean-value k-point, away from Γ, VASP relaxed 62 defect structures with PBEsol, and then, with r²SCAN, the best at each charge that the defect held. A relaxation stops, often at its first step in the second functional, once it is predicted to gain under 4 meV more in the first or 8 meV in the second, and that gain is counted. One that runs out of steps may have up to 50 meV left. The size correction (after Kumagai and Oba) uses a static permittivity of 15 to 26 by axis. Of three sites it is on the one that is lowest at a charge of −4, by 0.17 and 1.81 eV in PBEsol. Its other charges were started only there, and on another site its levels may differ.", "The defect's levels aren't settled, since at a charge of 0 a run didn't finish or didn't settle.", "The study goes on without counting those runs of the defect, so none of the numbers below is settled. As the Fermi level rises through the gap, the defect's charge goes from +2 to −2, then −4. (+2/−2) isn't settled: at a charge of −1, its hole might trap itself in so polar a crystal, and no distortion that would trap it was calculated. Whatever that state's energy, the charges 0 and −2 cross 1.49 eV above the valence-band top and 2.93 eV below the conduction-band bottom. The charge of +2 may not be stable at all, since the state at a charge of −1 may lie lower. (−2/−4) lies 2.34 eV above the valence-band top and 2.07 eV below the conduction-band bottom. It takes more than one electron at once (negative U), and there the charge −3 lies 0.17 eV higher with its hole self-trapped (and its self-interaction taken out).", "At a charge of −4, its 4 nearest O (at first 1.85 to 2.13 Å away) move by 0.3 to 0.5 Å outwards. At a charge of −2, one O atom nearby moves 1.3 Å away from the site, and then has 1 Te at 1.81 Å, while one other O atom moves 0.8 Å away from the site. At a charge of +2, one O atom nearby moves 2.3 Å, and then has 1 Te at 1.84 Å, while 2 other O atoms move 1.5 to 2.2 Å away from the site.", "Formation energy, not settled: 2.62 eV with the Fermi level in mid-gap (0.69 eV at the valence-band top and −5.95 eV at the conduction-band bottom), under the conditions of growth that favour the defect most, with a chemical potential, counted from the element at 0 K, of −0.95 eV for Te, in equilibrium with solid BaTe₄O₉ from the Materials Project and solid BaTe₂O₆ from the Materials Project. Under the conditions that favour it least, it costs 0.95 eV more. Where the energy is below zero, the defect would form until it had moved the Fermi level.", "At a charge of −3 the defect can capture an electron from the conduction-band bottom, which frees 2.24 eV. Its luminescence isn't settled, since its levels aren't, so these numbers are only for information. The atoms then move, by 3.9 amu^½ Å in mass-weighted distance, and give 1.19 eV to phonons, so the emission peaks at 1.06 eV. Of that relaxation, 0.32 eV is the correction for the cell's size, mostly for the ions' polarisation beyond it. The motion and its forces are only those within the cell. By the forces that set off that motion, the phonons' mean energy is 54 meV, and so the Huang–Rhys factor is 22. That makes the band 0.60 eV wide at half its height in the cold, and 0.68 eV at 300 K. The two states' parabolas cross 0.23 eV up, which is the classical barrier to capture without light. Any error in HSE06's gap passes into these energies. This capture is at the level (−3/−4), 2.18 eV above the valence-band top and 2.24 eV below the conduction-band bottom. That isn't among the levels above, since the state at a charge of −3 misses being stable by 0.17 eV where it comes nearest. In that state the hole traps itself. 31% of its orbital is on one O, with 26% on one Te and 16% on another O nearby. The first O's bond to Te, of 1.88 Å, hardly changes, and its 2 bonds to Ba, of 2.74 to 2.77 Å, lengthen by between 0.07 and 0.18 Å. Two other bonds of 2.30 Å, each between one O and one Te, shorten by between 0.15 and 0.24 Å.", "At a charge of 0 and −2 at least one starting structure didn't settle, or rearranged the whole cell, and is left out. At a charge of −2 or above, the vacancy's holes can bond the anions around it in many ways. So further starting structures brought those anions together, or moved one towards the empty site. The most promising new structures, if any, were also relaxed in r²SCAN, and count where it finds them clearly lower. A still lower one isn't ruled out.", "These further numbers aren't settled. A state at a charge of −1 isn't counted, since this method can't put a further, loosely held hole on the same footing as the trapped first one. If it is counted, then by r²SCAN's own states, at +2, +1, 0, −1, −2, −3 and −4, without the trapped one, the metastable (−1/−2) lies 1.29 eV above the valence-band top, and (+2/−2) lies 1.59 eV above the valence-band top."], "on_the_method": {"known_error": "This sort of defect wasn't checked systematically, but donors' levels deeper than 0.1 eV were 0.4 eV from measured ones on average, and anion vacancies' 0.6 eV; formation energies were 0.5 eV off for Schottky and Frenkel pairs, nearly all in halides, and a like calculation of neutral oxygen vacancies was 0.8 eV off."}}, "run_times": {"this_property": ["Our DFT code, r²SCAN single point (44 atoms, 16 k-points): 13 s on 16 vCPUs (Intel Xeon).", "Our DFT code, HSE06 single point with band energies (44 atoms, 8 k-points, bands at 3 k-points): 3.9 min on 32 vCPUs (Intel Xeon).", "Our DFT code, r²SCAN single point with band energies (44 atoms, 30 k-points, bands at 4 k-points): 19 s on 16 vCPUs (Intel Xeon).", "Our DFT code, r²SCAN DFPT Γ-point phonons, permittivity and Born charges with their ground state (44 atoms, 16 k-points, further k-points of its own for the field's response): 10 s on one H100 GPU.", "pydefect, finite-size charge corrections, 67 runs: 2 to 9 s each on 4 vCPUs, summing to 3.3 min.", "Its runs, timed or not, include those on the perfect crystal, and any on an element, but not those behind its hull of competing phases."]}}